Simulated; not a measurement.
{"reaction": "Cr(CO)5(SMe2) → Cr(CO)5 + Me2S", "what": "Loss of SMe2 from pentacarbonyl(dimethyl sulfide)chromium as a neutral molecule, in the gas", "ligands": {"CO": "carbonyl", "SMe2": "dimethyl sulfide"}, "about": "Each species is calculated as one uncharged molecule in vacuum, in its lowest form found, whatever its form in a real solid, liquid or vapour. Molecules are chosen to fill series, and some have never been made.", "series": ["Loss of SMe2 from M(CO)5(SMe2) as a neutral molecule, in the gas", "Loss of L from Cr(CO)5L as a neutral molecule, in the gas"], "method": {"program": "The DFT code, in Gaussian basis sets, with all electrons and scalar relativity (X2C).", "structures": "Shapes, conformers and spins were searched with the learned potential OrbMol-v2. The lowest few of each spin were then relaxed in PBE0-D3(BJ), which also gave the harmonic vibrations. That used x2c-TZVPPall on C and H, and the energies' basis on other atoms.", "energies": "Single points on those structures, each with a search for lower electronic states, in x2c-TZVPPall (quadruple zeta from K on) with added diffuse functions, and with no counterpoise correction. Open shells are unrestricted, and so is a singlet where that lowers it. Each species has the spin that is lowest in ωB97M-V, which is the main method. ωB97M(2) is a double hybrid. Its second-order term can fail badly for a partly filled d shell, above all in the first row.", "CCSD(T)": "On restricted Hartree–Fock orbitals, in x2c-TZVPPall, plus MP2's change on going to x2c-QZVPPall with added diffuse functions. Hf to Hg instead have cc-pwCVTZ-PP and cc-pwCVQZ-PP, with core potentials. The valence is correlated, with any shells just under it, and the rest is frozen. It isn't extrapolated to a complete basis.", "thermal_terms": "An ideal gas at 1 bar, of rigid rotors with PBE0-D3(BJ)'s unscaled harmonic vibrations. The entropy of modes under about 100 cm⁻¹ is damped by Grimme's formula. Only one conformer counts, so entropies and free energies of floppy molecules are rough. All the methods share these terms, and the spin–orbit shift.", "charges_and_bond_orders": "Intrinsic charges and spin populations come from the DFT code's own form of intrinsic atomic orbitals, and bond orders are Wiberg–Mayer indices in similar orbitals.", "spin_orbit_coupling": "Only degenerate radicals' first-order lowering is counted, from their PBE0 orbitals, or for a free atom from the DFT code's built-in PBE atom."}, "check_against_measurements": "On 25 measured binding enthalpies of neutral ligands (mostly CO on transition metals, and amines and ethers on group 13), ωB97M-V is off by a mean of 13 kJ/mol (12%), and misses the marks that were set beforehand. Its changes between like molecules are 52% off, and 23 of the 27 clear ones have the right sign. The other methods' mean errors are PBE0-D3(BJ) 14% (a miss), r²SCAN-D4 17% (a miss), ωB97M(2) 27% (a miss), CCSD(T) 9.9% on 18. CCSD(T)'s leaves out 2 cases with a free Cu atom or opposed spins, withheld by a rule made after this check showed that such values can be far off.", "check_of_the_search": "Of 139 random reactions that were searched again, with 2.5 times the effort and other random starts, 0 of 263 species and 2 of 32 saddles came out over 4 kJ/mol lower. The largest fall in a barrier was 41 kJ/mol (13%). The reaction enthalpies moved by a mean of 0.1 kJ/mol (0.04%). That leaves out 1 whose repeat hadn't ended.", "doubts": ["Some of these results are doubtful; see the notes after them."], "products_less_reactants": {"enthalpy_at_298_K_kJ_per_mol": {"ωB97M-V": 130.4, "PBE0-D3(BJ)": 143.4, "r²SCAN-D4": 143.6, "ωB97M(2)": 159.9, "CCSD(T)": 148.4}, "agreement": "The 5 values agree on its sign. They span 30 kJ/mol, or 23% of ωB97M-V's.", "its_parts_kJ_per_mol": {"ωB97M-V electronic energy": 137.7, "spin–orbit shift": 0.0, "PBE0-D3(BJ) zero-point energy": -7.7, "heating to 298 K": 0.4}, "PBE0-D3(BJ)_entropy_at_298_K_J_per_mol_K": 169, "ωB97M-V_Gibbs_energy_at_1_bar_kJ_per_mol": {"298 K": 80, "500 K": 44, "700 K": 8}, "D3(BJ)_dispersion's_part_of_PBE0's_value_kJ_per_mol": 27.1}, "the_broken_bond_in_PBE0-D3(BJ)": {"ligand": "SMe2", "distances_Å": {"Cr–S": 2.405}, "bond_order": 0.35, "relaxed_force_constant_N_per_m": 102, "ligand's_intrinsic_charge_e": 0.26, "ligand's_Bader_charge_e": 0.13, "electronic_energy_to_part_the_unrelaxed_fragments_kJ_per_mol": 153, "their_relaxation_afterwards_kJ_per_mol": {"the rest": -2, "the ligand": -1}}, "ceilings_on_the_rate": {"method": "A rough ceiling, as no path was searched: the equilibrium constant, times the rate at which the two products would rejoin if every collision of hard spheres 5 Å across did so, and at most kT/h. A barrier to rejoining, a change of spin or the need to line up makes the real rate lower, perhaps by powers of ten. It's the forward rate alone, in the high-pressure limit, so a small molecule at a reactor's pressure can be far slower, and a surface far faster. The rates aren't checked against measurements, and an error of 10 kJ/mol changes one 8-fold at 300 °C. The methods share their entropies, whose error can be tenfold too, and isn't in the spread.", "200 °C": {"log10_of_the_rate_per_s": {"ωB97M-V": 4.4, "PBE0-D3(BJ)": 2.9, "r²SCAN-D4": 2.9, "ωB97M(2)": 1.1, "CCSD(T)": 2.4}, "spread_across_methods_in_powers_of_ten": 3.3, "in_ωB97M-V": {"set_by": "the products' parting", "ΔH_kJ_per_mol": 128, "log10_of_the_prefactor_of_exp(−ΔH/RT)_per_s": 18.5}}, "300 °C": {"log10_of_the_rate_per_s": {"ωB97M-V": 6.9, "PBE0-D3(BJ)": 5.7, "r²SCAN-D4": 5.7, "ωB97M(2)": 4.2, "CCSD(T)": 5.2}, "spread_across_methods_in_powers_of_ten": 2.7, "in_ωB97M-V": {"set_by": "the products' parting", "ΔH_kJ_per_mol": 127, "log10_of_the_prefactor_of_exp(−ΔH/RT)_per_s": 18.4}}, "400 °C": {"log10_of_the_rate_per_s": {"ωB97M-V": 8.6, "PBE0-D3(BJ)": 7.6, "r²SCAN-D4": 7.6, "ωB97M(2)": 6.4, "CCSD(T)": 7.2}, "spread_across_methods_in_powers_of_ten": 2.3, "in_ωB97M-V": {"set_by": "the products' parting", "ΔH_kJ_per_mol": 125, "log10_of_the_prefactor_of_exp(−ΔH/RT)_per_s": 18.4}}}, "species": [{"species": "Cr(CO)5(SMe2)", "name": "pentacarbonyl(dimethyl sulfide)chromium", "formula": "C7H6CrO5S", "spin": "singlet", "spins_tried": ["singlet", "triplet", "quintet"], "starts_relaxed": {"by the learned potential": 34, "by DFT, until clearly higher": 5}, "in_PBE0-D3(BJ)": {"bonds_to_the_centre": [{"ligand": "CO", "count": 4, "distances_Å": {"Cr–C": 1.88}, "bond_order": 0.81, "relaxed_force_constant_N_per_m": 247, "ligand's_intrinsic_charge_e": -0.11}, {"ligand": "CO", "count": 1, "distances_Å": {"Cr–C": 1.841}, "bond_order": 0.93, "relaxed_force_constant_N_per_m": 294, "ligand's_intrinsic_charge_e": -0.1}, {"ligand": "SMe2", "count": 1, "distances_Å": {"Cr–S": 2.405}, "bond_order": 0.35, "relaxed_force_constant_N_per_m": 102, "ligand's_intrinsic_charge_e": 0.26}], "angles_degrees": {"C–Cr–C": [89, 90, 91, 178, 179], "C–Cr–S": [89, 90, 91, 179]}, "centre's_charge_e": {"intrinsic": 0.28, "Bader": 1.13}, "dipole_moment_D": 5.25, "highest_filled_level_eV": -6.44, "orbital_gap_eV": 4.96, "zero_point_energy_kJ_per_mol": 319.0, "entropy_at_298_K_J_per_mol_K": 544, "strongest_harmonic_infrared_bands_[cm⁻¹,km/mol]": [[704, 291], [723, 150], [2057, 4581], [2090, 162], [2168, 189]], "atoms_Å": "Cr 0.000 0.000 0.000; C -1.820 -0.368 0.294; O -2.933 -0.577 0.439; C -0.449 0.731 -1.629; O -0.727 1.178 -2.645; C 0.222 -1.688 -0.788; O 0.357 -2.717 -1.266; C 1.800 0.413 -0.353; O 2.882 0.678 -0.600; C -0.215 1.685 0.826; O -0.352 2.713 1.298; C 2.148 -1.802 1.996; S 0.588 -0.923 2.142; C -0.479 -2.326 2.493; H 2.374 -2.292 2.943; H 2.107 -2.535 1.190; H 2.919 -1.066 1.779; H -1.490 -1.944 2.618; H -0.155 -2.799 3.420; H -0.459 -3.043 1.674"}}, {"species": "Cr(CO)5", "name": "pentacarbonylchromium", "formula": "C5CrO5", "spin": "singlet", "spins_tried": ["singlet", "triplet", "quintet"], "starts_relaxed": {"by the learned potential": 40, "by DFT, until clearly higher": 3}, "in_PBE0-D3(BJ)": {"bonds_to_the_centre": [{"ligand": "CO", "count": 4, "distances_Å": {"Cr–C": 1.893}, "bond_order": 0.79, "relaxed_force_constant_N_per_m": 225, "ligand's_intrinsic_charge_e": -0.07}, {"ligand": "CO", "count": 1, "distances_Å": {"Cr–C": 1.82}, "bond_order": 1.06, "relaxed_force_constant_N_per_m": 303, "ligand's_intrinsic_charge_e": -0.09}], "angles_degrees": {"C–Cr–C": [90, 179]}, "centre's_charge_e": {"intrinsic": 0.38, "Bader": 1.15}, "dipole_moment_D": 2.3, "highest_filled_level_eV": -7.08, "orbital_gap_eV": 3.7, "zero_point_energy_kJ_per_mol": 112.5, "entropy_at_298_K_J_per_mol_K": 430, "strongest_harmonic_infrared_bands_[cm⁻¹,km/mol]": [[463, 109], [682, 174], [701, 89], [2059, 860], [2081, 4323]], "atoms_Å": "Cr 0.000 0.000 0.000; C 1.654 0.601 -0.699; O 2.616 0.977 -1.177; C -0.803 0.420 -1.579; O -1.307 0.685 -2.572; C -1.668 -0.594 0.671; O -2.698 -0.934 1.015; C -0.367 1.746 0.633; O -0.617 2.809 0.955; C 0.353 -1.739 -0.661; O 0.535 -2.766 -1.116"}}, {"species": "Me2S", "name": "dimethyl sulfide", "formula": "C2H6S", "smiles": "CSC", "spin": "singlet"}], "notes_on_the_results": {"doubts": ["The DFT code warned of Cr(CO)5(SMe2) in CCSD(T) (failed full ci check), so that method's value is less sure."]}, "run_times": ["search over shapes, conformers and spins, with the learned potential OrbMol-v2, 3 runs (9 to 20 atoms): 14 to 193 s each on 4 vCPUs (AMD EPYC).", "PBE0-D3(BJ) relaxations and vibrations, in the DFT code (20 atoms): 1,925 s on 16 vCPUs (AMD EPYC).", "single points in four functionals, with PBE0's charges and bond orders, in the DFT code (20 atoms): 140 s on 16 vCPUs (AMD EPYC).", "PBE0-D3(BJ) relaxations and vibrations, in the DFT code (11 atoms): 739 s on 8 vCPUs (AMD EPYC).", "single points in four functionals, with PBE0's charges and bond orders, in the DFT code (11 atoms): 358 s on 8 vCPUs (AMD EPYC).", "PBE0-D3(BJ) relaxations and vibrations, in the DFT code (9 atoms): 12 s on 4 vCPUs (AMD EPYC).", "single points in four functionals, with PBE0's charges and bond orders, in the DFT code (9 atoms): 29 s on 4 vCPUs (AMD EPYC).", "CCSD(T) in a triple-zeta basis, and MP2 in a quadruple-zeta one, in the DFT code (20 atoms): 47 s on one H200.", "CCSD(T) in a triple-zeta basis, and MP2 in a quadruple-zeta one, in the DFT code (11 atoms): 528 s on 16 vCPUs (AMD EPYC).", "CCSD(T) in a triple-zeta basis, and MP2 in a quadruple-zeta one, in the DFT code (9 atoms): 10 s on 8 vCPUs (AMD EPYC).", "PBE0-D3(BJ) single points of the two unrelaxed fragments, in the DFT code (11 atoms): 30 s on 8 vCPUs (AMD EPYC)."]}